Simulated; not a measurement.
{"formula": "HfZrAu6", "space_group": "C2/m", "property": "plasma frequency and Fermi velocity", "method": {"name": "r²SCAN", "program": "The DFT code and BoltzTraP2 26.3.1", "known_error": "In our tests on 28 metals, its plasma frequencies missed the measured ones by 13% in the median and were mostly too high, most of all in the magnets Fe and FeSn, at 1.7 and 2.6 times the measured."}, "notes": ["BoltzTraP2 interpolated the bands from 3038 irreducible k-points. The sums over the Fermi surface are at 300 K, without spin–orbit coupling. The plasma frequency is Drude's, unscreened. All electrons are taken to have one mean free path λ, which isn't calculated. Correlations that make electrons heavier are left out."], "values": {"plasma_frequency_eV": 5.18, "rms_fermi_velocity_1e5_m_per_s": 6.3, "resistivity_times_mean_free_path_1e-16_ohm_m2": 12.1, "lowest_plasma_frequency_eV": 4.43, "highest_plasma_frequency_eV": 5.6, "resistivity_times_mean_free_path_along_best_axis_1e-16_ohm_m2": 10.3, "resistivity_times_mean_free_path_along_worst_axis_1e-16_ohm_m2": 16.7}, "structure": {"cell": {"a": 8.825, "b": 4.354, "c": 8.705, "beta": 119.55}, "sites": [["Hf", "2a", 0, 0, 0], ["Zr", "2c", 0, 0, 0.5], ["Au", "4i", 0.2495, 0, 0.3721], ["Au", "4i", 0.2505, 0, 0.8777], ["Au", "4i", 0.4976, 0, 0.7494]], "relaxed_in": "r²SCAN", "starting_structure": "a calculated one from the Alexandria database"}, "ground_state": {"method": "r²SCAN", "program": "dft", "energy_above_hull_meV_per_atom": 57, "magnetic_order": "none"}, "notes_on_the_results": {"notes": ["The plasma frequency is 5.60 eV along b, 5.44 at 3° from c and 4.43 at 3° from the normal to the bc plane, with a root mean square of 5.18. On their own k-mesh, these sums have 0.47 states per eV and atom at the Fermi level.", "The resistivity times λ is 10.3 × 10⁻¹⁶ Ω m² along b, 11.1 at 4° from c and 16.7 at 4° from the normal to the bc plane, with a harmonic mean of 12.1."]}, "run_times": {"this_property": ["r²SCAN single point with band energies, 9 runs (8 atoms, 300 k-points): from 10 s (bands at 146 k-points) to 54 s (bands at 1,013 k-points) on 16 vCPUs, summing to 3.9 min.", "BoltzTraP2, band interpolation and Boltzmann transport, 4 runs (8 atoms, 5 bands): from 5 s (146 irreducible k-points) to 80 s (3,038 irreducible k-points) on 4 vCPUs (AMD EPYC), summing to 1.8 min.", "Together these used 69 vCPU-minutes."]}}